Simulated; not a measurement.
{"formula": "MgSnP2O7", "space_group": "P-1", "property": "effective masses", "method": {"name": "r²SCAN without spin–orbit coupling or phonons, as the bare bands' conductivity masses, averaged over each edge's carriers at 300 K", "program": "The DFT code and BoltzTraP2 26.3.1", "known_error": "In our tests against HSE06 with spin–orbit coupling, r²SCAN's mean masses were 8% off for the electrons of 12 semiconductors and 13% off for the holes of nine, which were mostly too light."}, "notes": ["A carrier's mass is the harmonic mean over directions.", "The distance to the next band is the least at one k-point, among the states within 0.1 eV of the edge.", "Spin–orbit coupling on its heavy atoms can change the masses markedly.", "Coordinates of k are in the reciprocal axes of the conventional cell.", "The remaining notes are on the crystal's structure and ground state.", "The gap in r²SCAN is typically 20 to 30% too narrow, by our tests."], "caution": "The crystal's structure or ground state is in some doubt; see the notes after the results.", "values": {"electron_mass_mₑ": 1.7, "electron_masses_by_direction_mₑ": {"at 12° from the normal to the ac plane": 0.81, "at 15° from a": 3.7, "at 13° from the normal to the ab plane": 4.8}, "electron_density_of_states_mass_mₑ": 2.2, "effective_density_of_conduction_states_at_300_K_per_cm3": 8.3e+19, "conduction_bottom_at": "zone-boundary point k = (0.5, 0.5, 0.5)", "distance_to_the_next_conduction_band_eV": 0.28, "hole_mass_mₑ": 2.3, "hole_masses_by_direction_mₑ": {"at 5° from [1−11]": 1.7, "at 18° from b": 2.6, "at 6° from [10−1]": 3.1}, "hole_density_of_states_mass_mₑ": 2.3, "effective_density_of_valence_states_at_300_K_per_cm3": 8.8e+19, "valence_top_at": "zone-boundary point k = (0.5, 0.5, 0.5)", "distance_to_the_next_valence_band_eV": 0.32}, "structure": {"cell": {"a": 6.602, "b": 6.859, "c": 7.032, "alpha": 76.25, "beta": 64.01, "gamma": 82.27}, "sites": [["Mg", "2i", 0.1799, 0.1733, 0.3979], ["Sn", "2i", 0.383, 0.2878, 0.7761], ["P", "2i", 0.1521, 0.6463, 0.1912], ["P", "2i", 0.2842, 0.8139, 0.7167], ["O", "2i", 0.0876, 0.3315, 0.6399], ["O", "2i", 0.1106, 0.9188, 0.6328], ["O", "2i", 0.1333, 0.7136, 0.9604], ["O", "2i", 0.2467, 0.4332, 0.1937], ["O", "2i", 0.2978, 0.7959, 0.1969], ["O", "2i", 0.4148, 0.6494, 0.5914], ["O", "2i", 0.4548, 0.9454, 0.7155]], "relaxed_in": "r²SCAN", "starting_structure": "a calculated one from the Materials Project"}, "ground_state": {"method": "r²SCAN", "program": "dft", "energy_above_hull_meV_per_atom": 67, "magnetic_order": "none"}, "notes_on_the_results": {"notes": ["The remaining notes are on the crystal's structure and ground state.", "Another structure of this formula, one from the Materials Project in space group P2_1/c, lies 30 meV per atom below the crystal."]}, "run_times": {"this_property": ["r²SCAN single point with band energies, 5 runs (22 atoms, 36 k-points): from 13 s (bands at 110 k-points) to 20 s (bands at 279 k-points) on 16 vCPUs (AMD EPYC), summing to 85 s.", "BoltzTraP2, band interpolation and Boltzmann transport (22 atoms, 4 bands, 630 irreducible k-points): 7 s on 4 vCPUs (Intel Xeon).", "Together these used 23 vCPU-minutes."]}}